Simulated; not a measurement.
{"formula": "Ag4Co2F9", "space_group": "C2/c", "property": "Bader charges", "method": {"name": "r²SCAN+U (U = 2.3 eV on Co), with Bader's analysis of the density", "program": "our DFT code", "known_error": "In our tests on over 100 crystals, our DFT code's and VASP's mean charges of an element differed by 0.01 e in the median, and by about 0.3 e at most, in perchlorates, where our DFT code's match a calculation with all the electrons."}, "notes": ["A Bader charge is not an oxidation state: in a salt it's usually smaller, and in an alloy it also counts how the atoms share the space.", "Our own script averages the atoms' charges, and gives any maximum of the density on a bond between two like atoms of a non-metal or metalloid to those atoms.", "Electrons between the atoms, as in an electride, count as an atom's unless the density has a maximum there.", "The remaining notes are on the crystal's structure and ground state.", "r²SCAN+U can choose the wrong magnetic order, or give one to a crystal that really has none."], "caution": "The crystal's structure or ground state is in some doubt; see the notes after the results.", "structure": {"cell": {"a": 10.217, "b": 5.782, "c": 14.356, "beta": 91.43}, "sites": [["Ag", "8f", 0.167, 0.0259, 0.1966], ["Ag", "8f", 0.1741, 0.0024, 0.4823], ["Co", "8f", 0, 0.4737, 0.8526], ["F", "4e", 0, 0.2689, 0.25], ["F", "8f", 0.0103, 0.1836, 0.5793], ["F", "8f", 0.1239, 0.3385, 0.7531], ["F", "8f", 0.1486, 0.3593, 0.0974], ["F", "8f", 0.1572, 0.386, 0.4082]], "relaxed_in": "r²SCAN+U (U = 2.3 eV on Co)", "starting_structure": "a calculated one from the Alexandria database"}, "values": {"mean_charges_e": {"Ag": 0.86, "Co": 1.66, "F": -0.75}, "mean_basin_volumes_Å3": {"Ag": 18.7, "Co": 9.0, "F": 13.2}}, "ground_state": {"method": "r²SCAN+U", "program": "our DFT code", "energy_above_hull_meV_per_atom": 56, "magnetic_order": "ferromagnetic", "kind_of_order_is_decided_in_this_method": false}, "notes_on_the_results": {"notes": ["The remaining notes are on the crystal's structure and ground state.", "The crystal's relaxation began in space group P-1 with 30 atoms in the primitive cell, and ended within 0.03 Å of the higher symmetry of space group C2/c.", "The magnetic order is undecided, since the lowest states are too close to rank with confidence.", "The ground state's Fermi level lies about 0.2 eV below a gap of about 1.6 eV, with 2 holes between them for every 30 atoms.", "The crystal comes out as a metal with its U, which suits insulators: a U favours moments, and an order of charges or orbitals that would open a gap can be missed."]}, "run_times": {"this_property": ["Our DFT code, r²SCAN+U single point with Bader charges (30 atoms, 270 k-points, spin-polarised): 16 min on 16 vCPUs (AMD EPYC)."]}}